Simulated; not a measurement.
{"formula": "Pr3SbO7", "space_group": "Cmcm", "property": "quasiparticle band gap", "method": {"name": "G₀W₀ from r²SCAN, without phonons or spin–orbit coupling, but for the values that name the coupling", "program": "our DFT code", "known_error": "In our tests on five crystals with 4f electrons in the core, to which it gave 4 to 7 eV, G₀W₀ from r²SCAN lay 0.4 to 2.2 eV above the measured gap, mostly an edge of absorption, which real 4f levels can lower."}, "notes": ["The 4f electrons of Pr are held in the core, so this is the gap between the other bands, and any 4f level inside it is missed. There is no harder PAW file with that core, so every run has the usual one for Pr.", "Spin–orbit coupling on Sb can narrow the gap by tenths of an eV or more where its p or d states form a band edge, above all a degenerate one.", "Excitons absorb light below this gap: by some tens of meV in a covalent semiconductor, by up to several tenths of an eV in an oxide, and by 1 to 4 eV where molecular ions or separate groups, such as NO₂⁻ or VO₄³⁻, hold them.", "Our DFT code gives the quasiparticle levels, and our own scripts extrapolate them in plane waves and k-points and interpolate them onto a denser mesh of k-points.", "Coordinates of k are in the reciprocal axes of the conventional cell.", "The remaining notes are on the crystal's structure and ground state.", "Pr is calculated as trivalent, with its 4f electrons held in the core, so their moment and levels are left out. Its PAW file is pslibrary's, regenerated with an added f projector that was set by agreement with VASP.", "Pr's filled 4f level can really lie above the anions' bands, and narrow the gap greatly. Pr₂O₃'s measured optical gap is 3.9 eV (quoted by Boust et al., arXiv:2110.00400), while in our test HSE06 gave 5.3 with Pr's 4f shell frozen.", "The ground state's values with spin–orbit coupling are our DFT code's without it, plus the changes that VASP finds in r²SCAN, since our DFT code can't add it with our PAW files that hold 4f electrons in the core."], "values": {"band_gap_eV": 5.06, "gap_type": "indirect", "valence_top_at": "zone-boundary point k = (1, 0, 0)", "conduction_bottom_at": "Γ", "least_direct_gap_eV": 5.34, "least_direct_gap_at": "Γ", "numerical_error_eV": 0.07, "quasiparticle_weight_at_valence_top": 0.77, "quasiparticle_weight_at_conduction_bottom": 0.83, "gap_between_the_same_states_in_r²SCAN_eV": 3.58, "gap_between_the_same_states_with_bare_exchange_eV": 12.7, "band_gap_with_spin_orbit_eV": 5.05, "least_direct_gap_with_spin_orbit_eV": 5.32}, "structure": {"cell": {"a": 11.05, "b": 7.595, "c": 7.716}, "sites": [["Pr", "4a", 0, 0, 0], ["Pr", "8g", 0.226, 0.2959, 0.25], ["Sb", "4b", 0, 0.5, 0], ["O", "4c", 0, 0.4221, 0.25], ["O", "8g", 0.1314, 0.0219, 0.25], ["O", "16h", 0.125, 0.3158, 0.5346]], "relaxed_in": "r²SCAN", "starting_structure": "a calculated one from the Materials Project"}, "ground_state": {"method": "r²SCAN", "program": "our DFT code", "energy_above_hull_meV_per_atom": 0, "band_gap_eV": 3.58, "band_gap_with_spin_orbit_eV": 3.57, "magnetic_order_without_4f_moments": "none"}, "notes_on_the_results": {"notes": ["On 27 k-points, with the screening and the empty bands cut off at 100 eV, G₀W₀'s gap is an unconverged 4.82 eV. Extrapolating the mesh, from 8 and 27 points, changes that by 0.00 eV. Extrapolating the basis, by runs with harder PAW files and cutoffs of up to 260 eV on a coarser mesh, and by a remainder that is fitted to higher cutoffs in small cells, changes it by +0.24 eV. An edge lies between the mesh's points, where the correction is interpolated. The numerical error is about ±0.07 eV, mostly from the basis.", "The gap with spin–orbit coupling is G₀W₀'s, less the 0.01 eV that the coupling takes from the gap in VASP's r²SCAN on this structure. That is only an estimate. The least direct gap with it is estimated in the same way. The coupling can't be added in our DFT code, since our PAW files with 4f electrons in the core are only scalar-relativistic."]}, "run_times": {"this_property": ["Our DFT code, G₀W₀@r²SCAN quasiparticle energies with their ground state, 4 runs (22 atoms): from 31 s (2 k-points, 825 bands, 100 eV screening cutoff) to 1.9 min (8 k-points, 825 bands, 100 eV screening cutoff) on 4 vCPUs (Intel Xeon), summing to 5.1 min.", "Our DFT code, G₀W₀@r²SCAN quasiparticle energies with their ground state, 2 runs (22 atoms): 75 s (3×3×3 k-mesh, 825 bands, 100 eV screening cutoff) and 2.8 min (2 k-points, 3,178 bands, 260 eV screening cutoff) on 16 vCPUs (Intel Xeon).", "Our DFT code, r²SCAN single point with band energies (22 atoms, 36 k-points, bands at 9 k-points): 16 s on 4 vCPUs (Intel Xeon).", "Together these used 86 vCPU-minutes."]}}